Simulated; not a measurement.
{"formula": "C", "space_group": "R-3m", "property": "lattice thermal conductivity", "of": {"temperature_K": 300}, "method": {"name": "the phonons' Boltzmann equation with three-phonon, four-phonon and isotope scattering but none by electrons, and wave-like tunnelling between branches, on forces from r²SCAN+rVV10", "program": "The DFT code, phono3py 4.13 and FourPhonon 1.3, with our own scripts for the force constants and the isotopes' scattering", "known_error": "In our test of r²SCAN+rVV10 near 300 K on 14 crystals of layers or chains, and none of molecules, it was typically a factor of 1.4 from the measured value, and mostly too high. None of those was a metal or a magnet, or held hydrogen. Our tests used an earlier version of our scripts."}, "notes": ["The conductivity is a mean over directions, for the perfect lattice as it is at 0 K, whether or not that survives to this temperature.", "The force constants were fitted to the forces in 86 randomly displaced supercells.", "The strongest bonds set the cubic forces' share, which says little of a loosely held atom.", "The carriers' medians are weighted by the heat that each mode carries, and that of the free path needn't be the product of the other two. These medians follow whichever modes still carry the heat, so more scattering can raise them.", "Branches are counted from the lowest at each wavevector.", "The phonons' mesh has 9,375 wavevectors, and a listed mode's share of the heat is that of all its equivalent wavevectors together. The modes nearest Γ also stand for the longer waves that the mesh misses, so their shares, and those of the lowest frequencies, depend on the mesh.", "The grains' walls are taken to scatter every phonon.", "The heat capacity and the diffusivity too are the vibrations' alone.", "The supercells' electrons are smeared by 0.2 eV, which weakens any anomaly that comes from the Fermi surface.", "Wavevectors q are in the reciprocal axes of the conventional cell."], "caution": "Some of these results are doubtful; see the notes after them.", "values": {"conductivity_W_per_m_K": 1100, "conductivity_by_axis_W_per_m_K": null, "isotopically_pure_conductivity_W_per_m_K": 1100, "conductivity_in_100_nm_grains_W_per_m_K": 250, "lattice_thermal_diffusivity_mm2_per_s": 650, "isochoric_heat_capacity_MJ_per_m3_K": 1.61, "heat_carriers": {"median_free_path_nm": 260, "median_speed_km_per_s": 13, "median_lifetime_ps": 9.9, "percent_of_heat_capacity_that_carries_half_the_heat": 13}, "frequency_below_which_heat_is_carried_cm-1": {"50%": 336, "90%": 733}, "percent_of_heat_by_frequency_cm-1": {"0 to 100": 13, "100 to 200": 19, "200 to 300": 12, "300 to 400": 15, "400 to 500": 12, "500 to 600": 7, "600 to 700": 9, "700 to 800": 8, "800 to 900": 3, "over 900": 3}, "percent_of_heat_by_branch": {"1": 26, "2": 43, "3": 28, "4": 3, "5": 0, "6": 0}, "modes_that_carry_the_most_heat": [{"branch": 3, "at": "q = (0, 1/25, 7/5)", "equivalent_wavevectors": 6, "frequency_cm-1": 144, "speed_km_per_s": 21, "lifetime_ps": 69, "percent_of_heat": 1.2}, {"branch": 3, "at": "q = (1/25, 0, 7/5)", "equivalent_wavevectors": 6, "frequency_cm-1": 144, "speed_km_per_s": 21, "lifetime_ps": 69, "percent_of_heat": 1.2}, {"branch": 2, "at": "q = (1/25, 0, 3/5)", "equivalent_wavevectors": 6, "frequency_cm-1": 92, "speed_km_per_s": 13, "lifetime_ps": 160, "percent_of_heat": 1.2}, {"branch": 2, "at": "q = (0, 1/25, 3/5)", "equivalent_wavevectors": 6, "frequency_cm-1": 92, "speed_km_per_s": 13, "lifetime_ps": 140, "percent_of_heat": 1.1}, {"branch": 3, "at": "q = (0, 1/25, 6/5)", "equivalent_wavevectors": 6, "frequency_cm-1": 143, "speed_km_per_s": 21, "lifetime_ps": 62, "percent_of_heat": 1.1}, {"branch": 3, "at": "q = (1/25, 0, 6/5)", "equivalent_wavevectors": 6, "frequency_cm-1": 144, "speed_km_per_s": 21, "lifetime_ps": 60, "percent_of_heat": 1.1}, {"branch": 1, "at": "q = (1/25, 0, 4/5)", "equivalent_wavevectors": 6, "frequency_cm-1": 94, "speed_km_per_s": 13, "lifetime_ps": 140, "percent_of_heat": 1.0}, {"branch": 2, "at": "q = (1/25, 0, 0)", "equivalent_wavevectors": 6, "frequency_cm-1": 89, "speed_km_per_s": 14, "lifetime_ps": 76, "percent_of_heat": 0.9}], "heat_capacity_weighted_anharmonic_linewidth_percent_of_frequency": 0.24, "cubic_forces_at_classical_thermal_displacements_percent_of_harmonic": 8, "four_phonon_percent_of_heat_carrying_phonons_scattering": 5, "tunnelling_percent_of_conductivity": 0}, "measured": ["Measured on C (diamond, Fd-3m): thermal conductivity 2000 W/(m K).", "Measured on C (diamond, Fd-3m): thermal conductivity 2000 W/(m K) (293 K)."], "structure": {"cell": {"a": 2.455, "c": 10.049}, "sites": [["C", "6c", 0, 0, 0.1667]], "relaxed_in": "r²SCAN+rVV10", "starting_structure": "a measured one from the Crystallography Open Database"}, "ground_state": {"method": "r²SCAN+rVV10", "program": "dft", "energy_above_hull_meV_per_atom": 0, "magnetic_order": "none"}, "notes_on_the_results": {"notes": ["The isotopes' scattering is by Tamura's formula, with each atom's density of modes from our own sum over 150,000 wavevectors, in place of phono3py's widths.", "The values by direction aren't settled, since the mesh of phonons is too coarse for them.", "In r²SCAN+rVV10 the crystal has no gap, or one of under 0.1 eV. Heat that electrons carry, which is most of a good metal's, is left out, and so is their scattering of phonons. In our test, InAs, InSb and black phosphorus, whose calculated gaps are under 0.1 eV, came within 13% of their measured conductivities. Cu, TiC and θ-TaN came within 15% of the lattice's part in published calculations that have that scattering, but W was 4 times as high. Al was about 2 to 3.5 times as high as published even without it.", "The conductivity would be 43% higher without four-phonon scattering, and 62% lower in the relaxation-time approximation. The rise without four-phonon scattering is more than those collisions' share suggests, partly since it rests on modes with little other scattering, which are sampled coarsely.", "The fitted force constants give no imaginary phonon.", "The remaining notes are on the crystal's structure and ground state.", "The ground state's bands, in r²SCAN+rVV10, touch or overlap only slightly, and that functional can close a real gap."]}, "run_times": {"this_property": ["Drawing of randomly displaced supercells: 1 s on 4 vCPUs (AMD EPYC).", "r²SCAN+rVV10 single point, 90 runs: from 18 s (20 atoms, 80 k-points) to 3.4 min (30 atoms, 150 k-points) on 4 vCPUs (Intel Xeon), summing to 76 min.", "phono3py and FourPhonon, phonon Boltzmann transport with three-phonon scattering and randomly sampled four-phonon processes, after a fit of force constants to given forces (2 atoms, 9,375 three-phonon q-points): 8.2 min on 16 vCPUs (AMD EPYC).", "Together these used 7.2 vCPU-hours."]}}